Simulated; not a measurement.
{"title": "OH* + H* → O* + H₂(g), at two bonded surface atoms (Al–OH and N–H) on AlN(10-10)", "sort": "elimination from an adsorbed fragment", "process": "epitaxy on AlN from the vapour, or its doping, pretreatment or contamination", "equation": "OH* + H* → O* + H₂(g)", "surface": "AlN(10-10): the unreconstructed m-plane. It is clean but for the reacting site. The site is two bonded surface atoms (Al and N), of which the first bears OH and the second H. In the equation, * marks a group on the surface.", "series": [{"series": "elimination from an adsorbed fragment, as the reaction changes (crystal: AlN; face: (10-10); cover of the other sites: none; site: two bonded surface atoms)", "what_changes": "the reaction", "here": "OH* + H* → O* + H₂(g), at two bonded surface atoms (Al–OH and N–H)"}, {"series": "elimination from an adsorbed fragment, as the crystal changes (reaction: OH* + H* → O* + H₂(g); face: (10-10); cover of the other sites: none; site: two bonded surface atoms)", "what_changes": "the crystal", "here": "AlN, at two bonded surface atoms (Al–OH and N–H)"}], "method": {"slab": "The slab has 6 atomic layers, and was built at the bulk's r²SCAN+rVV10 lattice constants. Its lowest two layers are held, as is the underside's ending of H. The top's reconstruction and cover were chosen, and weren't tested against others. For this record DFT relaxed all but the 48 held atoms of the slab's 115 (Al₄₈N₄₈H₁₈O), in a periodic cell of 12.42 by 9.95 Å at 90° (1.23 nm²) that is 22.5 Å high. Any DFT that went into making the slab beforehand, as for its lattice constants, was done in our DFT code, another plane-wave PAW code.", "dft": "Plane-wave PAW DFT in VASP 6.6.1, with a cutoff of 500 eV, a 2×2 mesh of k-points shifted from Γ by 0.5 and 0.5 of a step, Gaussian smearing of 0.02 eV and a dipole correction. Each gas is one molecule in a box, at the same cutoff. The PAW datasets are VASP's Al, H_GW, N_GW_new and O_GW_new, whose projectors are applied in real space on slabs. Structures were converged on r²SCAN+rVV10's own forces, to 0.03 eV/Å unless a doubt says otherwise, by our optimiser, in which a learned potential only chooses the next point. Each energy is then a single point from a fresh start, with its total moment held at a whole number. Where a closed shell on a slab had orbitals that polarise easily, or a narrow gap, a start with opposed moments was tried too, and a triplet if that won, if the gap was narrow or, in r²SCAN+rVV10, if one atom had filled and empty levels close together. A molecule with a small gap was tried at other total moments. Other methods began from r²SCAN+rVV10's moments, and on a slab kept an open shell's total. The lowest state is given, and that search can miss a lower one. The values in HSE06-D3(BJ), rev-vdW-DF2 and RPBE are such single points on r²SCAN+rVV10's structures, and not those methods' own minima or saddles. RPBE has no dispersion term, so can put a state that dispersion binds, as it does a large adsorbed molecule, far too high. Short launches in RPBE start each run, seed its spins, and print the charges of r²SCAN+rVV10's orbitals, which they then hold still. Their energies and forces, of which VASP can warn, aren't used.", "search": "Paths were searched with the potential PET-MAD (PET-MAD-S 1.6, learned from r²SCAN without spin), with D3(BJ) added. From 2 choices of reacting atoms it relaxed 96 poses with the bonds half made, tried to climb from 3 of them to saddles, and drove the bonds from 10 other starts, and found 6 paths, repeats included. The choices were of these sorts: the group's H leaves with the other site's H; the group's H leaves with the other site's H, and its O atom bonds to that site. 2 of the lowest paths were then tried in DFT. The record gives one that runs downhill from the gas if there is one, and otherwise the lowest, preferring those without side reactions. Each saddle has a negative curvature in DFT, and was followed down on both sides. A lower path, or another reaction altogether, may exist.", "zero_point_terms": "They are harmonic, from the vibrations of 7 atoms at and around the reacting bonds, with all the others held. Each is for r²SCAN+rVV10's own states, and needn't suit a method whose value is between others. DFT's are from central differences of 0.03 Å, which soften the turning of an X–H, so that a free H₂'s or HF's reads up to about 200i cm⁻¹. "}, "known_errors": ["This sort of step hasn't been checked against measurements. Where 17 of our saddles' energies from the gas were set against experiments, mostly for small molecules on silicon and metals, r²SCAN+rVV10 was off by 0.38 eV on average (70% of their mean size), and too low in 16. On the same structures the error was 0.30 eV (55%) in rev-vdW-DF2, 0.28 eV (51%) in RPBE. These checks, and any counts of repeated searches, are from calculations in our DFT code, another code. On our DFT code's structures for 81 cases, VASP's barriers and energies differed from that code's by a mean 0.016 eV in r²SCAN+rVV10 (1.4% of their mean size), by 0.009 eV or less in HSE06-D3(BJ) and RPBE (under 1%), and by 0.031 eV in rev-vdW-DF2 (3%). In the 38 quickest of 64 cases that were repeated whole, r²SCAN+rVV10's values differed by a median 0.013 eV (1%). But three of those searches ended with another path or site, and had values up to fourfold, or 1.5 eV, apart.", "In 94 random steps of this kind, a second search with two to four times the tries found a path more than 0.1 eV lower, or one with no barrier, in 6, where barriers averaged 1.0 eV. Six slower ones hadn't ended, and neither search can find a mechanism that wasn't among its routes.", "In our DFT code, a finer k-mesh moved barriers and reaction energies by under 0.01 eV on average (under 1%), and by 0.17 eV at most.", "Energies are electronic ones, extrapolated to no smearing, with no zero-point, thermal or entropy terms and no spin–orbit coupling. They hold for this slab and coverage, and the slab's size wasn't varied for this case."], "doubts": ["Some of these results are doubtful; see the notes after them."], "reacting_bonds": {"site_and_mechanism": "the group's H leaves with the other site's H, and its O atom bonds to that site", "bonds_to_form": ["H115–H113", "O114–N6"], "bonds_to_break": ["O114–H115", "N6–H113"]}, "outcome": "Three saddles were found on the path.", "values": [{"quantity": "barrier", "definition": "The energy of saddle 3 less that of the surface before the step. It's the path's largest rise from a minimum to a later saddle. The path itself starts 0.25 eV above the latter, and no barrier between those two was calculated. In HSE06-D3(BJ), another of the path's saddles or minima gives a larger value, which is the one given.", "eV": {"r²SCAN+rVV10": 4.76, "HSE06-D3(BJ)": 5.12, "rev-vdW-DF2": 4.48, "RPBE": 4.66}, "agreement": "The slab's 3 methods with dispersion span 0.64 eV, or 13% of r²SCAN+rVV10's value.", "zero_point_term_to_add_eV": {"r²SCAN+rVV10": -0.24}}, {"quantity": "reverse barrier", "definition": "The energy of saddle 1 less that of intermediate 1. It's the largest such rise on the way back from the path's end. In HSE06-D3(BJ), rev-vdW-DF2 and RPBE, another of the path's saddles or minima gives a larger value, which is the one given.", "eV": {"r²SCAN+rVV10": 0.52, "HSE06-D3(BJ)": 0.74, "rev-vdW-DF2": 0.44, "RPBE": 0.56}, "agreement": "The slab's 3 methods with dispersion span 0.30 eV, or 58% of r²SCAN+rVV10's value.", "zero_point_term_to_add_eV": {"r²SCAN+rVV10": -0.06}}, {"quantity": "reaction energy", "definition": "The energy of the products apart less that of the surface before the step. It's negative where the step releases energy. The surface after was relaxed from this path's end, and may not be in its lowest form.", "eV": {"r²SCAN+rVV10": 4.6, "HSE06-D3(BJ)": 4.7, "rev-vdW-DF2": 4.28, "RPBE": 4.17}, "agreement": "The slab's 3 methods with dispersion agree on the sign, and span 0.42 eV, or 9% of r²SCAN+rVV10's value. RPBE, without dispersion, has the same sign as r²SCAN+rVV10.", "zero_point_term_to_add_eV": {"r²SCAN+rVV10": -0.32}}, {"quantity": "reaction energy before anything leaves", "definition": "The energy of the path's end less that of the surface before the step.", "eV": {"r²SCAN+rVV10": 4.29, "HSE06-D3(BJ)": 4.38, "rev-vdW-DF2": 4.03, "RPBE": 4.1}, "agreement": "The slab's 3 methods with dispersion agree on the sign, and span 0.35 eV, or 8% of r²SCAN+rVV10's value. RPBE, without dispersion, has the same sign as r²SCAN+rVV10.", "zero_point_term_to_add_eV": {"r²SCAN+rVV10": -0.2}}, {"quantity": "desorption energy of what leaves", "definition": "The energy of the products apart less that of the path's end. It includes the surface's relaxation afterwards, and no barrier to it was searched for.", "eV": {"r²SCAN+rVV10": 0.31, "HSE06-D3(BJ)": 0.32, "rev-vdW-DF2": 0.25, "RPBE": 0.07}, "agreement": "The slab's 3 methods with dispersion agree on the sign, and span 0.07 eV, or 23% of r²SCAN+rVV10's value. RPBE, without dispersion, has the same sign as r²SCAN+rVV10.", "zero_point_term_to_add_eV": {"r²SCAN+rVV10": -0.12}}], "rate_constants": {"about": "log₁₀ of rates in s⁻¹ over one saddle at one site, by harmonic transition-state theory. Each takes its method's energies, and r²SCAN+rVV10's quantum vibrations of the atoms that the zero-point terms cover, with those under 50 cm⁻¹ raised to that. The spread is that of the methods with dispersion. It isn't the whole error, since tunnelling, other paths, anharmonic motion and the other atoms' entropy are left out. None is given where a barrier is too low for the theory, or from a molecule that the method binds by under 3kT. They haven't been checked against measurements, and aren't rates of growth or etching.", "tables": [{"of": "From the surface before the step over saddle 3. In HSE06-D3(BJ) another saddle or minimum gives a larger rise, so there the step is probably slower.", "rates": [{"celsius": 1100, "log10_per_second": {"r²SCAN+rVV10": -4.1, "HSE06-D3(BJ)": -4.5, "rev-vdW-DF2": -3.0, "RPBE": -3.7}, "spread_in_decades": 1.5}, {"celsius": 1350, "log10_per_second": {"r²SCAN+rVV10": -1.5, "HSE06-D3(BJ)": -1.8, "rev-vdW-DF2": -0.6, "RPBE": -1.2}, "spread_in_decades": 1.2}, {"celsius": 1600, "log10_per_second": {"r²SCAN+rVV10": 0.4, "HSE06-D3(BJ)": 0.1, "rev-vdW-DF2": 1.2, "RPBE": 0.7}, "spread_in_decades": 1.1}]}, {"of": "Backwards from intermediate 1 over saddle 1. The molecule can desorb instead, so this doesn't rank gases by how readily they react. In HSE06-D3(BJ), rev-vdW-DF2 and RPBE another saddle or minimum gives a larger rise, so there the step is probably slower.", "rates": [{"celsius": 1100, "log10_per_second": {"r²SCAN+rVV10": 11.3, "HSE06-D3(BJ)": 11.2, "rev-vdW-DF2": 12.2, "RPBE": 11.9}, "spread_in_decades": 1.0}, {"celsius": 1350, "log10_per_second": {"r²SCAN+rVV10": 11.6, "HSE06-D3(BJ)": 11.5, "rev-vdW-DF2": 12.3, "RPBE": 12.1}, "spread_in_decades": 0.8}, {"celsius": 1600, "log10_per_second": {"r²SCAN+rVV10": 11.8, "HSE06-D3(BJ)": 11.7, "rev-vdW-DF2": 12.4, "RPBE": 12.2}, "spread_in_decades": 0.7}]}]}, "notes": ["HSE06-D3(BJ)'s values, and any that build on them, are less sure for saddle 2, where r²SCAN+rVV10's gap is under 0.3 eV, since exact exchange on so few k-points can open a false gap.", "HSE06-D3(BJ)'s exact exchange is on VASP's coarser grid (PRECFOCK = Fast). "], "states": {"about": "All of these are r²SCAN+rVV10's, unless a key names another method. An atom's number is its place in the cell, and a bonded neighbour is any atom within about 1.3 times the sum of the covalent radii, which at a saddle can be a mere contact. Energies count from the surface before the step, with any arriving gas far away. An imaginary wavenumber is from DFT's curvature along a direction that the optimiser's model gave, so its size is roughly a lower limit. Stiff vibrations are the harmonic ones above 1300 cm⁻¹, of the atoms around the reacting bonds alone. An atom's moment is that within its Voronoi cell. A slab's gap and edges are those of the whole thin slab at its k-points, surface states and underside included, so they aren't the material's own. Those points omit Γ, so they can overstate even the slab's gap, and serve only to compare states. Where a molecule has no bound empty level, its LUMO is a state of its box. The dipole is the whole cell's, and is positive where its positive end is on top. Bader's charges are from VASP's smooth valence density, in basins that critic2 found, and in tests lay up to 0.23 e from those of our DFT code (about 6% of Si's, and 10% of H's). ", "in_order": [{"state": "the surface before the step", "is": "a minimum", "energy_eV": 0.0, "lengths_Å": {"H115–H113": 3.56, "O114–N6": 2.86, "O114–H115": 0.96, "N6–H113": 1.02}, "stiff_vibrations_per_cm": [3413, 3833], "bonded_neighbours_Å": {"N6": "H113 1.02, Al27 1.88, Al26 1.88, Al2 1.91", "H113": "N6 1.02", "O114": "H115 0.96, Al2 1.72", "H115": "O114 0.96"}, "bader_charges_e": {"N6": -2.04, "H113": 0.43, "O114": -1.49, "H115": 0.65}, "gap_eV": {"r²SCAN+rVV10": 3.44, "HSE06-D3(BJ)": 4.19}, "band_edges_from_the_vacuum_eV": {"r²SCAN+rVV10": {"highest_filled": -6.06, "lowest_empty": -2.61}, "HSE06-D3(BJ)": {"highest_filled": -6.56, "lowest_empty": -2.37}}, "dipole_e_Å": 0.81}, {"state": "the path's start", "is": "a minimum", "energy_eV": 0.25, "lengths_Å": {"H115–H113": 2.5, "O114–N6": 2.93, "O114–H115": 0.96, "N6–H113": 1.02}}, {"state": "saddle 1", "is": "a saddle", "energy_eV": 3.59, "lengths_Å": {"H115–H113": 3.69, "O114–N6": 3.1, "O114–H115": 0.96, "N6–H113": 1.82}, "angles_deg": {"O114–H115–H113": 101, "N6–H113–H115": 62, "H115–O114–N6": 91, "H113–N6–O114": 105}, "imaginary_wavenumber_per_cm": 1043, "stiff_vibrations_per_cm": [3897], "bonded_neighbours_Å": {"N6": "Al26 1.85, Al27 1.85, Al2 1.89", "H113": "Al10 1.77", "O114": "H115 0.96, Al2 1.72", "H115": "O114 0.96"}, "bader_charges_e": {"N6": -1.87, "H113": -0.44, "O114": -1.48, "H115": 0.64}, "moments_muB": {"cell": 0.0, "N14": 0.77, "N6": -0.52, "H113": -0.19}, "gap_eV": {"r²SCAN+rVV10": 0.92, "HSE06-D3(BJ)": 1.73}, "dipole_e_Å": 0.87, "other_bonds_since_the_reactants": "Al10–H113 formed"}, {"state": "intermediate 1", "is": "a minimum", "energy_eV": 3.08, "lengths_Å": {"H115–H113": 4.73, "O114–N6": 3.05, "O114–H115": 0.96, "N6–H113": 3.23}, "stiff_vibrations_per_cm": [1826, 3909], "bonded_neighbours_Å": {"N6": "Al26 1.86, Al27 1.86, Al2 1.88", "H113": "Al10 1.60", "O114": "H115 0.96, Al2 1.71", "H115": "O114 0.96"}, "bader_charges_e": {"N6": -1.72, "H113": -0.72, "O114": -1.46, "H115": 0.64}, "moments_muB": {"cell": 0.0, "N6": -0.83, "N14": 0.83}, "gap_eV": {"r²SCAN+rVV10": 1.21, "HSE06-D3(BJ)": 2.18}, "dipole_e_Å": 0.76, "other_bonds_since_the_reactants": "Al10–H113 formed"}, {"state": "saddle 2", "is": "a saddle", "energy_eV": 4.56, "lengths_Å": {"H115–H113": 3.23, "O114–N6": 2.06, "O114–H115": 0.97, "N6–H113": 3.17}, "angles_deg": {"O114–H115–H113": 102, "N6–H113–H115": 44, "H115–O114–N6": 98, "H113–N6–O114": 82}, "imaginary_wavenumber_per_cm": 304, "stiff_vibrations_per_cm": [1744, 3758], "bonded_neighbours_Å": {"N6": "Al2 1.86, Al27 1.87, Al26 1.87", "H113": "Al10 1.62", "O114": "H115 0.97, Al2 1.79", "H115": "O114 0.97"}, "bader_charges_e": {"N6": -1.56, "H113": -0.72, "O114": -1.19, "H115": 0.64}, "moments_muB": {"cell": 0.0, "N6": -0.35, "N14": 0.3}, "gap_eV": {"r²SCAN+rVV10": 0.13, "HSE06-D3(BJ)": 0.27}, "dipole_e_Å": 0.79, "other_bonds_since_the_reactants": "Al10–H113 formed"}, {"state": "intermediate 2", "is": "a minimum", "energy_eV": 4.26, "lengths_Å": {"H115–H113": 3.0, "O114–N6": 1.56, "O114–H115": 0.97, "N6–H113": 3.14}, "other_bonds_since_the_reactants": "Al10–H113 formed"}, {"state": "saddle 3", "is": "a saddle", "energy_eV": 4.76, "lengths_Å": {"H115–H113": 1.0, "O114–N6": 1.53, "O114–H115": 1.29, "N6–H113": 2.57}, "angles_deg": {"O114–H115–H113": 162, "N6–H113–H115": 47, "H115–O114–N6": 91, "H113–N6–O114": 61}, "imaginary_wavenumber_per_cm": 930, "stiff_vibrations_per_cm": [1385, 1621], "bonded_neighbours_Å": {"N6": "O114 1.53, Al2 1.83, Al26 1.86, Al27 1.86", "H113": "H115 1.00, Al10 1.91", "O114": "N6 1.53, Al2 1.90", "H115": "H113 1.00"}, "bader_charges_e": {"N6": -1.46, "H113": -0.53, "O114": -0.91, "H115": 0.43}, "gap_eV": {"r²SCAN+rVV10": 3.23, "HSE06-D3(BJ)": 3.99}, "dipole_e_Å": 0.89, "other_bonds_since_the_reactants": "Al10–H113 formed"}, {"state": "the path's end", "is": "a minimum", "energy_eV": 4.29, "lengths_Å": {"H115–H113": 0.77, "O114–N6": 1.55, "O114–H115": 2.67, "N6–H113": 3.26}, "stiff_vibrations_per_cm": [4064], "bonded_neighbours_Å": {"N6": "O114 1.55, Al26 1.86, Al27 1.86, Al2 1.88", "H113": "H115 0.77", "O114": "N6 1.55, Al2 1.75", "H115": "H113 0.77"}, "bader_charges_e": {"N6": -1.52, "H113": -0.07, "O114": -0.92, "H115": 0.06}, "gap_eV": {"r²SCAN+rVV10": 3.4, "HSE06-D3(BJ)": 4.28}, "dipole_e_Å": 0.86}, {"state": "the surface after the step", "is": "a minimum", "lengths_Å": {"O114–N6": 1.55}, "bonded_neighbours_Å": {"N6": "O114 1.55, Al27 1.85, Al26 1.85, Al2 1.88", "O114": "N6 1.55, Al2 1.74"}, "bader_charges_e": {"N6": -1.53, "O114": -0.92}, "gap_eV": {"r²SCAN+rVV10": 3.24, "HSE06-D3(BJ)": 4.22}, "band_edges_from_the_vacuum_eV": {"r²SCAN+rVV10": {"highest_filled": -5.9, "lowest_empty": -2.66}, "HSE06-D3(BJ)": {"highest_filled": -6.63, "lowest_empty": -2.41}}, "dipole_e_Å": 0.74}, {"state": "the leaving gas", "is": "a molecule of H₂", "lengths_Å": {"H115–H113": 0.74}, "stiff_vibrations_per_cm": [4384], "bonded_neighbours_Å": {"H113": "H115 0.74", "H115": "H113 0.74"}, "bader_charges_e": {"H113": 0.0, "H115": 0.0}, "homo_lumo_gap_eV": {"r²SCAN+rVV10": 10.86, "HSE06-D3(BJ)": 11.46}}]}, "structures": {"about": "Positions in Å of the reacting groups and the atoms that hold them, with the vacuum along +z. The slab is periodic in its plane, so two bonded atoms may be printed a cell apart. The minima and saddles are r²SCAN+rVV10's.", "the path's start": "Al2 4.66 2.42 13.83; N6 4.66 4.34 13.71; Al10 4.66 7.60 13.46; Al26 3.06 4.92 12.90; Al27 6.25 4.92 12.90; H113 4.66 4.63 14.69; O114 4.67 2.02 15.51; H115 4.63 2.65 16.22", "saddle 1": "Al2 4.66 2.53 13.86; N6 4.66 4.41 13.63; Al10 4.66 7.26 13.70; Al26 3.04 4.93 12.89; Al27 6.27 4.93 12.89; H113 4.66 5.84 14.76; O114 4.67 1.91 15.47; H115 4.65 2.46 16.25", "saddle 2": "Al2 4.65 2.40 13.60; N6 4.66 4.24 13.38; Al10 4.65 7.50 13.83; Al26 3.01 4.98 12.90; Al27 6.31 4.98 12.91; H113 4.63 6.78 15.28; O114 4.72 3.23 15.18; H115 3.94 3.64 15.59", "saddle 3": "Al2 4.66 2.53 13.65; N6 4.66 4.35 13.42; Al10 4.66 7.43 13.72; Al26 3.00 4.96 12.84; Al27 6.31 4.96 12.84; H113 4.66 6.21 15.19; O114 4.66 3.96 14.90; H115 4.65 5.21 15.24", "the path's end": "Al2 4.66 2.45 13.64; N6 4.66 4.34 13.63; Al10 4.66 7.56 13.56; Al26 3.04 4.93 12.92; Al27 6.27 4.93 12.92; H113 4.66 6.95 15.59; O114 4.66 3.58 14.98; H115 4.65 6.23 15.30"}, "notes_on_the_results": {"doubts": ["The single point of saddle 2, whose energy is the one used, lies 0.08 eV below the run that made its structure, so the two are probably in different electronic states."]}, "run_times": ["relaxations with the learned potential PET-MAD and D3(BJ) (115 atoms): 99 s on 8 vCPUs (AMD EPYC).", "search for the step's paths with the learned potential PET-MAD and D3(BJ) (115 atoms): 2,844 s on 16 vCPUs (AMD EPYC).", "r²SCAN+rVV10 relaxation in VASP, with the learned potential PET-MAD choosing the steps, 2 runs (113 to 115 atoms): 414 to 514 s each on 32 vCPUs (AMD EPYC, Intel Xeon).", "r²SCAN+rVV10 single point in VASP, after a rough start in RPBE, 17 runs (113 to 115 atoms): 261 to 3,736 s each on 32 vCPUs (AMD EPYC, Intel Xeon).", "r²SCAN+rVV10 search for saddles and their ends in VASP, with the learned potential PET-MAD choosing the steps, 2 runs (115 atoms): 14,131 to 23,426 s each on 32 vCPUs (AMD EPYC).", "r²SCAN+rVV10 relaxation of a molecule in VASP, with the learned potential PET-MAD choosing the steps (2 atoms): 61 s on 8 vCPUs (AMD EPYC).", "r²SCAN+rVV10 single point of a molecule in VASP, after a rough start in RPBE (2 atoms): 87 s on 8 vCPUs (AMD EPYC).", "rev-vdW-DF2 single point of a molecule in VASP, after a rough start in RPBE (2 atoms): 28 s on 8 vCPUs (AMD EPYC).", "RPBE single point of a molecule in VASP, after a rough start in RPBE (2 atoms): 17 s on 8 vCPUs (AMD EPYC).", "HSE06-D3(BJ) single point of a molecule in VASP, after a rough start in RPBE (2 atoms): 23 s on 8 vCPUs (AMD EPYC).", "rev-vdW-DF2 single point in VASP, after a rough start in RPBE, 4 runs (113 to 115 atoms): 198 to 328 s each on 16 vCPUs (AMD EPYC).", "RPBE single point in VASP, after a rough start in RPBE, 4 runs (113 to 115 atoms): 166 to 358 s each on 16 vCPUs (AMD EPYC).", "HSE06-D3(BJ) single point in VASP, after a rough start in RPBE, 7 runs (113 to 115 atoms): 1,371 to 23,832 s each on 32 vCPUs (AMD EPYC, Intel Xeon).", "rev-vdW-DF2 single point in VASP, after a rough start in RPBE, 3 runs (115 atoms): 353 to 561 s each on 32 vCPUs (AMD EPYC, Intel Xeon).", "RPBE single point in VASP, after a rough start in RPBE, 3 runs (115 atoms): 241 to 321 s each on 32 vCPUs (AMD EPYC, Intel Xeon).", "r²SCAN+rVV10 force constants by finite differences in VASP, 7 runs (113 to 115 atoms): 3,704 to 17,866 s each on 32 vCPUs (AMD EPYC, Intel Xeon).", "r²SCAN+rVV10 force constants by finite differences in VASP (2 atoms): 266 s on 8 vCPUs (AMD EPYC)."]}